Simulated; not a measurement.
{"formula": "Rb2CeTeO6", "space_group": "Fm-3m", "property": "electric field gradients and quadrupole couplings", "method": {"name": "r²SCAN", "program": "dft", "known_error": "In our tests on 74 crystals, 83 quadrupole couplings of various elements lay typically 10% from the measured ones, and within 25% four times in five, though small ones can be far off."}, "notes": ["The gradients are for atoms at rest. Vzz is the tensor's principal value of largest size. A coupling is the size of eQVzz/h, for the isotope's tabulated quadrupole moment Q (Stone, IAEA, INDC(NDS)-0833, 2021).", "Spin–orbit coupling is left out, which can move the gradients at and beside Ce and Te. In our tests it moved some heavy elements' by next to nothing, and Bi's in Bi₂Se₃ by over half.", "The remaining notes are on the crystal's structure and ground state.", "The gap in r²SCAN is typically 20 to 30% too narrow, by our tests."], "structure": {"cell": {"a": 8.408}, "sites": [["Rb", "8c", 0.25, 0.25, 0.25], ["Ce", "4a", 0, 0, 0], ["Te", "4b", 0.5, 0.5, 0.5], ["O", "24e", 0.2685, 0, 0]], "relaxed_in": "r²SCAN", "starting_structure": "a calculated one from the Alexandria database"}, "values": {"sites": {"Rb": {"Vzz_1e21_V_per_m2": 0.0}, "Ce": {"Vzz_1e21_V_per_m2": 0.0}, "Te": {"Vzz_1e21_V_per_m2": 0.0}, "O": {"Vzz_1e21_V_per_m2": 11.7, "asymmetry": 0.0, "Vzz_axis": "along ⟨100⟩ (towards a neighbouring Te)", "isotope": "17O", "quadrupole_coupling_size_MHz": 7.22, "highest_NQR_line_MHz": 2.17}}}, "ground_state": {"method": "r²SCAN", "program": "dft", "energy_above_hull_meV_per_atom": 0, "magnetic_order": "none"}, "notes_on_the_results": {"notes": ["Among the atoms of O, Vzz lies along 3 different directions.", "By Löwdin's projections, O's p orbital along the axis of Vzz holds 1.45 electrons, and the two across it 1.79 each on average. These counts move charge from anions to cations, so they compare only between sites with like neighbours, and to about 0.03 electron. In our tests such counts followed large changes of a gradient, but not always those of about 10%."]}, "run_times": {"this_property": ["r²SCAN single point with electric field gradients (10 atoms, 7×7×7 k-mesh): 9 s on 4 vCPUs (Intel Xeon).", "r²SCAN single point (10 atoms, 7×7×7 k-mesh): 5 s on 4 vCPUs (AMD EPYC).", "Together these used 56 vCPU-seconds."]}}